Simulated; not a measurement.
{"formula": "K4Ru2OCl10", "space_group": "I4/mmm", "property": "lattice thermal conductivity", "of": {"temperature_K": 300}, "method": {"name": "the phonons' Boltzmann equation with three-phonon, four-phonon and isotope scattering, and wave-like tunnelling between branches, on forces from r²SCAN+rVV10", "program": "The DFT code, and phono3py 4.13, with our own scripts for the force constants, the four-phonon rates and the isotopes' scattering", "known_error": "In our test of r²SCAN near 300 K on 7 crystals with such strongly damped phonons, it was typically a factor of 1.4 from the measured value, and mostly too low. Our first tests had four-phonon rates from the quartic constants alone. With this record's method, on r²SCAN's or r²SCAN+rVV10's forces from the DFT code, 68 crystals' conductivities near 300 K lay a median of 12% above their measured values, and missed them by a factor of 1.3 on average. Most of those have no molecular ion."}, "notes": ["The crystal is taken as perfectly ordered, and any mixing of its elements on one kind of site, as in a solid solution, would usually lower the conductivity, and greatly if their masses differ widely.", "The conductivity is a mean over directions, for the perfect lattice as it is at 0 K, whether or not that survives to this temperature.", "The force constants were fitted to the forces in 68 randomly displaced supercells, with Born charges found by perturbation theory with r²SCAN.", "The strongest bonds set the cubic forces' share, which says little of a loosely held atom.", "The carriers' medians are weighted by the heat that each mode carries, and that of the free path needn't be the product of the other two. These medians follow whichever modes still carry the heat, so more scattering can raise them.", "Branches are counted from the lowest at each wavevector.", "The phonons' mesh has 486 wavevectors, and a listed mode's share of the heat is that of all its equivalent wavevectors together. The modes nearest Γ also stand for the longer waves that the mesh misses, so their shares, and those of the lowest frequencies, depend on the mesh. The four-phonon rates are sampled at random, so the lifetime and share of a mode that is scattered mostly that way can be far off.", "Tunnelling between branches is in the conductivity, and is left out of the shares of the heat and of the medians.", "An element's sites are numbered in the order in which the structure lists them.", "Wavevectors q are in the reciprocal axes of the conventional cell."], "caution": "Some of these results are doubtful; see the notes after them.", "structure": {"cell": {"a": 7.055, "c": 16.827}, "sites": [["K", "4c", 0, 0.5, 0], ["K", "4d", 0, 0.5, 0.25], ["Ru", "4e", 0, 0, 0.1059], ["O", "2a", 0, 0, 0], ["Cl", "4e", 0, 0, 0.2436], ["Cl", "16m", 0.2381, 0.2381, 0.114]], "relaxed_in": "r²SCAN+rVV10", "starting_structure": "a calculated one from the Materials Project"}, "values": {"conductivity_W_per_m_K": 0.54, "conductivity_by_axis_W_per_m_K": {"a": 0.54, "b": 0.54, "c": 0.53}, "isotopically_pure_conductivity_W_per_m_K": 0.55, "conductivity_in_100_nm_grains_W_per_m_K": 0.49, "frequency_below_which_heat_is_carried_in_100_nm_grains_cm-1": {"50%": 35, "90%": 187}, "percent_of_heat_by_the_lowest_three_branches_in_100_nm_grains": 68, "lattice_thermal_diffusivity_mm2_per_s": 0.35, "isochoric_heat_capacity_MJ_per_m3_K": 1.53, "heat_carriers": {"median_free_path_nm": 8.2, "median_speed_km_per_s": 1.8, "median_lifetime_ps": 3.9, "percent_of_heat_capacity_that_carries_half_the_heat": 0.78}, "frequency_below_which_heat_is_carried_cm-1": {"50%": 31, "90%": 166}, "percent_of_heat_by_frequency_cm-1": {"0 to 50": 73, "50 to 100": 11, "100 to 150": 5, "150 to 200": 2, "200 to 250": 0, "250 to 300": 2, "300 to 350": 6}, "percent_of_heat_by_branch": {"1": 25, "2": 22, "3": 25, "4": 3, "5": 2, "6": 2, "7 to 51": 21}, "modes_that_carry_the_most_heat": [{"branch": 3, "at": "q = (1/9, 0, 0)", "equivalent_wavevectors": 4, "frequency_cm-1": 18, "speed_km_per_s": 3.3, "lifetime_ps": 16, "percent_of_heat": 6.3}, {"branch": 3, "at": "q = (1/9, 0, 1/3)", "equivalent_wavevectors": 8, "frequency_cm-1": 31, "speed_km_per_s": 3.4, "lifetime_ps": 4.4, "percent_of_heat": 3.5}, {"branch": 1, "at": "q = (1/9, 0, 1/3)", "equivalent_wavevectors": 8, "frequency_cm-1": 16, "speed_km_per_s": 1.8, "lifetime_ps": 13, "percent_of_heat": 3.2}, {"branch": 1, "at": "q = (1/9, 0, 0)", "equivalent_wavevectors": 4, "frequency_cm-1": 9, "speed_km_per_s": 1.8, "lifetime_ps": 26, "percent_of_heat": 2.9}, {"branch": 2, "at": "q = (1/9, 0, 0)", "equivalent_wavevectors": 4, "frequency_cm-1": 12, "speed_km_per_s": 2.2, "lifetime_ps": 17, "percent_of_heat": 2.8}, {"branch": 3, "at": "q = (0, 0, 1/3)", "equivalent_wavevectors": 2, "frequency_cm-1": 24, "speed_km_per_s": 3.5, "lifetime_ps": 10, "percent_of_heat": 2.8}, {"branch": 3, "at": "q = (1/9, 1/9, 0)", "equivalent_wavevectors": 4, "frequency_cm-1": 24, "speed_km_per_s": 3.1, "lifetime_ps": 8.7, "percent_of_heat": 2.7}, {"branch": 3, "at": "q = (1/9, 1/9, 1/3)", "equivalent_wavevectors": 8, "frequency_cm-1": 35, "speed_km_per_s": 3.2, "lifetime_ps": 3.7, "percent_of_heat": 2.3}], "heat_capacity_weighted_anharmonic_linewidth_percent_of_frequency": 5.7, "cubic_forces_at_classical_thermal_displacements_percent_of_harmonic": 17, "four_phonon_percent_of_heat_carrying_phonons_scattering": 19, "tunnelling_percent_of_conductivity": 28}, "ground_state": {"method": "r²SCAN+rVV10", "program": "dft", "energy_above_hull_meV_per_atom": 0, "magnetic_order": "none"}, "notes_on_the_results": {"notes": ["The isotopes' scattering is by Tamura's formula, with each atom's density of modes from our own sum over 19,607 wavevectors, in place of phono3py's widths.", "The four-phonon rates are our own sum of the golden rule. Beside the quartic constants, their amplitude has the cubic ones in second order, which cancel much of the quartic term where stiff bonds swing.", "Resonances, which the three-phonon rates already count, are subtracted from the four-phonon ones, and a rate that then falls below zero is set to zero.", "The conductivity along c may not be converged, since the mesh of phonons has no more wavevectors along c than the coarser one that checks it.", "The conductivity would be 21% higher without four-phonon scattering, and unchanged in the relaxation-time approximation.", "Our own correction for the longest sound waves, which phono3py's mesh samples poorly, gives 10% of the conductivity.", "The grains' walls are taken to scatter every phonon. The conductivity in grains includes 0.15 W/(m K) of tunnelling, which was calculated again with the walls' scattering added to the modes' widths.", "Tunnelling isn't calculated again for the mean values without four-phonon scattering and with one isotope of each element, but is held at 0.15 W/(m K).", "By the fitted force constants, the lowest optical mode at Γ is 51 cm⁻¹, with 84% of its kinetic energy on Cl (44% on Cl2 and 40% on Cl1); and the lowest mode of the waves that double the cell, at q = (1/2, 0, 1/2), is 37 cm⁻¹, moving the atoms mostly perpendicular to c, with 56% of its kinetic energy on Cl (41% on Cl2 and 15% on Cl1), 32% on Ru and 10% on K. Under 40 cm⁻¹ the fit can be off by tens of cm⁻¹, and can hide a weak instability. A mode can be low because its atoms are heavy, so these shares needn't show which atom is held most loosely.", "At 300 K its phonons are strongly damped. Heat then also shifts their frequencies, which is left out, and can change the value by a third or more.", "A separate calculation of its harmonic spectrum, by frozen waves, found no imaginary mode at its own wavevectors.", "The remaining notes are on the crystal's structure and ground state.", "At its size, the gap in r²SCAN+rVV10 is typically 20 to 40% too narrow, by our tests, and can be under half the real one."]}, "run_times": {"this_property": ["Drawing of randomly displaced supercells: 2 s on 4 vCPUs (Intel Xeon).", "r²SCAN+rVV10 single point, 72 runs: from 8 s (51 atoms, 4 k-points) to 47 s (85 atoms, 12 k-points) on 16 vCPUs (AMD EPYC), summing to 22 min.", "r²SCAN DFPT permittivity and Born charges with their ground state (17 atoms, 147 k-points, further k-points of its own for the field's response): 31 s on 16 vCPUs (AMD EPYC).", "phono3py and our own script, phonon Boltzmann transport with three-phonon scattering and randomly sampled four-phonon processes, after a fit of force constants to given forces (17 atoms, 486 three-phonon q-points): 6.6 min on 16 vCPUs (AMD EPYC).", "Together these used 7.9 vCPU-hours."]}}